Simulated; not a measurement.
{"formula": "NbVB", "space_group": "I4/mmm", "property": "optical response and colour of a metal", "method": {"name": "r²SCAN", "program": "dft", "known_error": "In our tests on 21 metals, its reflectance near 633 nm missed the measured one by 4 percentage points in the median, but by 19 to 28 in copper, TiN and AuAl₂, and in an earlier test by 38 in VN."}, "notes": ["The spectrum is that of independent particles, without local fields or spin–orbit coupling. The free electrons' damping isn't calculated, but taken as 0.1 eV. The transitions between bands are smeared by 0.1 eV, and their lifetimes, which would smooth peaks and dips, are left out.", "A reflectance is a flat surface's at normal incidence, and the colour is that of its mirror reflection in daylight. They and ε are means over polarisations. The film is free-standing and has that mean ε, and the sunlight is AM1.5G. The sphere is far smaller than the wavelength, and a value for a range is a mean over photon energy.", "The lowest plasmon is taken as the first energy at which ε₁ rises through zero with an ε₂ under 2, or under 5 if that zero is sharp. The strongest peak of energy loss can lie far higher. Over 8 eV ε₁ often grazes zero, so the plasmon can be many eV wide, and another zero could have counted. Its energy hasn't been tested against measurement."], "structure": {"cell": {"a": 3.319, "c": 13.124}, "sites": [["Nb", "4e", 0, 0, 0.1794], ["V", "4c", 0, 0.5, 0], ["B", "4e", 0, 0, 0.3708]], "relaxed_in": "r²SCAN", "starting_structure": "a calculated one from the Alexandria database"}, "values": {"unscreened_plasma_energy_of_free_electrons_eV": 4.79, "least_unscreened_plasma_energy_over_polarisations_eV": 3.66, "polarisation_of_plasmon_and_onset": "across c", "lowest_plasmon_eV": 8.63, "interband_onset_eV": null, "reflectance_percent": {"450 nm": 51, "550 nm": 56, "633 nm": 56, "650 nm": 56}, "permittivity_at_633_nm": {"ε1": 2.2, "ε2": 25}, "interband_ε2": {"0.5 eV": 57, "0.75 eV": 39, "1 eV": 32, "1.25 eV": 34, "1.5 eV": 31, "2 eV": 24, "3 eV": 19, "5 eV": 12}, "colour_CIELAB": {"L*": 79, "a*": -1, "b*": 4, "C*": 4}, "sunlight_absorbed_by_an_opaque_piece_percent": 40, "daylight_through_a_10_nm_film_percent": 18, "width_of_hyperbolic_range_eV": 0.0, "absorption_of_a_small_sphere_in_water_um2_per_um3": {"400 to 700 nm": 12, "700 to 1350 nm": 4.4}, "mean_interband_ε2_from_800_to_2500_nm": 37}, "ground_state": {"method": "r²SCAN", "program": "dft", "energy_above_hull_meV_per_atom": 36, "magnetic_order": "none"}, "notes_on_the_results": {"notes": ["The free electrons' plasma energy is 4.79 eV (5.3 across c and 3.7 along c). The plasmon is given for light polarised across c, where the crystal conducts best. That polarisation's ε₁ first rises through zero at 1.69 eV, but with an ε₂ of 23 that is too damped to count as a plasmon. The lowest zero that is sharp, or has little loss, is the plasmon at 8.63 eV.", "For light polarised across c, the ε₂ of the transitions between bands is already over 1 at 0.3 eV, the lowest energy that is looked at, so no onset is given. A clear window, in which it stays under 1 just above the plasmon, is looked for only where the plasmon lies under 5 eV.", "At 633 nm, by axis, ε is 3.7 + 23i across c and −0.93 + 29i along c. Depending on the polarisation, it reflects 53% across c and 60% along c, a contrast of 7 points.", "The absorption of a small sphere of it in water has no strong, clear peak between 0.5 and 5 eV, but rises to 43 μm² per μm³ by 5 eV. The sphere's plasmon needs ε₁ near −3.5 and a small ε₂.", "From 2.18 eV to 4.08 eV, ε₁ is negative for one polarisation and positive for another, and that is the widest of several such stretches. But to count as hyperbolic it has to be larger in size than ε₂ in both, and no such range is 0.05 eV wide. Within that stretch it comes nearest at 3.80 eV, where ε is 2.2 + 17i across c and −3.5 + 16i along c."]}, "run_times": {"this_property": ["r²SCAN single point with independent-particle optics (6 atoms, 800 k-points, 400-point k-mesh for the optics, 74 bands, k·p interpolation between the k-points): 44 s on 4 vCPUs (AMD EPYC)."]}}